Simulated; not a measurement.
{"formula": "SrPd2Sb2", "space_group": "I4/mmm", "property": "electron–phonon coupling and superconductivity", "method": {"name": "An attempt at harmonic phonons and their coupling to the electrons by linear response in r²SCAN, without spin–orbit coupling", "program": "dft", "known_error": "In our tests, several metals that have been made had an imaginary phonon in PBEsol, and of the 48 that didn't, three had one in r²SCAN."}, "notes": ["The remaining notes are on the crystal's structure and ground state.", "A real form can lie above another if it is made at high pressure or temperature. DFT can also misrank two forms, as r²SCAN puts rutile above anatase, and hcp Co above bcc."], "caution": "The crystal's structure or ground state is in some doubt; see the notes after the results.", "values": {"electron_phonon_coupling_lambda": null, "superconducting_temperature_K": null}, "structure": {"cell": {"a": 4.648, "c": 11.011}, "sites": [["Sr", "2a", 0, 0, 0], ["Pd", "4d", 0, 0.5, 0.25], ["Sb", "4e", 0, 0, 0.3687]], "relaxed_in": "r²SCAN", "starting_structure": "a calculated one from the Materials Project"}, "measured": ["The measured superconducting critical temperature is about 0.6 K (quoted by Mu et al., arXiv:1809.04811, 2018)."], "ground_state": {"method": "r²SCAN", "program": "dft", "energy_above_hull_meV_per_atom": 12, "magnetic_order": "none"}, "notes_on_the_results": {"notes": ["No value is given. In r²SCAN it has an imaginary harmonic phonon, of 4.5i meV at Γ. The crystal may distort, or be held by its atoms' own motion, or the functional may be wrong. A mode this small can also come from too few k-points. Over the two modes of that frequency, Pd has 63% of the atoms' mean square displacement and Sb 37%. That displacement is 100% in the plane of a and b. Of the mean square motion between Pd and its nearest neighbours (Sb), 1% is along the bonds and the rest across them.", "The remaining notes are on the crystal's structure and ground state.", "The crystal lies 12 meV per atom above another structure of this formula, one from the Materials Project in space group P4/nmm."]}, "run_times": {"this_property": ["r²SCAN single point, 2 runs (5 atoms): 4 s (75 k-points) and 10 s (864 k-points) on 4 vCPUs (AMD EPYC).", "r²SCAN relaxation (5 atoms, 400 k-points, 4 steps): 11 s on 4 vCPUs (AMD EPYC).", "r²SCAN DFPT electron–phonon coupling with its ground state, Boltzmann resistivity and Eliashberg equations, stopped early after an imaginary phonon (5 atoms, 432 k-points, 16-point q-mesh): 79 s on 60 vCPUs (AMD EPYC).", "Together these used 81 vCPU-minutes."]}}